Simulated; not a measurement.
{"formula": "Sn4TeSe4", "space_group": "I4/m", "property": "plasma frequency and Fermi velocity", "method": {"name": "r²SCAN+rVV10", "program": "The DFT code and BoltzTraP2 26.3.1", "known_error": "In our tests on 28 metals, its plasma frequencies missed the measured ones by 13% in the median and were mostly too high, most of all in the magnets Fe and FeSn, at 1.7 and 2.6 times the measured."}, "notes": ["BoltzTraP2 interpolated the bands from 2547 irreducible k-points. The sums over the Fermi surface are at 300 K, without spin–orbit coupling. The plasma frequency is Drude's, unscreened. All electrons are taken to have one mean free path λ, which isn't calculated. Correlations that make electrons heavier are left out."], "structure": {"cell": {"a": 9.368, "c": 5.8}, "sites": [["Sn", "8h", 0.0964, 0.3041, 0], ["Te", "2a", 0, 0, 0], ["Se", "8h", 0.1893, 0.6035, 0]], "relaxed_in": "r²SCAN+rVV10", "starting_structure": "a calculated one from the Alexandria database"}, "values": {"plasma_frequency_eV": 3.61, "rms_fermi_velocity_1e5_m_per_s": 5.75, "resistivity_times_mean_free_path_1e-16_ohm_m2": 23.5, "lowest_plasma_frequency_eV": 3.45, "highest_plasma_frequency_eV": 3.9, "resistivity_times_mean_free_path_along_best_axis_1e-16_ohm_m2": 19.6, "resistivity_times_mean_free_path_along_worst_axis_1e-16_ohm_m2": 26.2}, "ground_state": {"method": "r²SCAN+rVV10", "program": "dft", "energy_above_hull_meV_per_atom": 61, "magnetic_order": "none"}, "notes_on_the_results": {"notes": ["The plasma frequency is 3.45 eV in the ab plane and 3.90 along c, with a root mean square of 3.61. On their own k-mesh, these sums have 0.43 states per eV and atom at the Fermi level.", "The resistivity times λ is 26.2 × 10⁻¹⁶ Ω m² in the ab plane and 19.6 along c, with a harmonic mean of 23.5."]}, "run_times": {"this_property": ["r²SCAN+rVV10 single point with band energies, 10 runs (9 atoms, 180 k-points): from 7 s (bands at 50 k-points) to 27 s (bands at 914 k-points) on 16 vCPUs (AMD EPYC), summing to 3.2 min.", "BoltzTraP2, band interpolation and Boltzmann transport, 5 runs (9 atoms, 4 bands): from 4 s (125 irreducible k-points) to 44 s (2,547 irreducible k-points) on 4 vCPUs (AMD EPYC), summing to 66 s.", "Together these used 56 vCPU-minutes."]}}